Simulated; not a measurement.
{"material": "ZrNi₃ on AlGaN₂(10-10)", "family": "contacts to nitride semiconductors", "design": {"semiconductor": "AlGaN2", "face": "(10-10)", "contact": "ZrNi3"}, "name": "ZrNi₃ on AlGaN₂(10-10)", "semiconductor": "AlGaN2", "semiconductor_face": "(10-10)", "contact": "ZrNi3", "contact_structure": "relaxed from COD 1523228", "contact_space_group": "P6_3/mmc", "spin": "none, so any magnetic order is left out", "terminating_element": null, "segregated_element": null, "method": "Periodic cells of alternating semiconductor and contact, each with two interfaces and its own orientation of the contact, which takes the strain. The learned potential PET-MAD chose each cell's endings and arrangement. Our DFT code then relaxed all but the semiconductor's middle in r²SCAN (PAW, 480 eV). A barrier joins r²SCAN's Fermi level to the bulk's HSE06 band edges through the electrostatic potential in that middle, with spin–orbit coupling in the valence edge. It is the named face's, and the interface energy is the mean of that face's and the opposite one's. The interface energy is against the bulk semiconductor and the strained contact, whose strain energy is the learned potential's, at the chemical potentials given, which are in the middle of any range that is left free, and against the pure element for any added atoms. That with no reservoir has each cell at the potentials that favour it least, of those that the two crystals allow with the difference between the two mixed elements held as given. A relaxation has settled once its forces are under 0.12 eV/Å and the next step promises under 0.03 eV, or once they are under 0.35 eV/Å and two steps have gained under 0.03 eV.", "check_against_measurements": {"summary": "This method failed its comparison with measurements on such contacts. Against published electron barriers of 13 contacts on GaN and AlN, it was 1.16 eV off (root mean square), though studies of n-type and p-type layers differ by more than that among themselves. Within one study, the difference between two contacts was 1.00 eV off, which is worse than the 0.42 eV of predicting none. AlGaN₂, BN, most compounds and interface energies are unchecked. That comparison came before the search was made to favour stoichiometric faces, and a rerun of most of its cases was still worse than predicting none. The calculated gaps of GaN and AlN are 3.15 and 5.61 eV, against a measured 3.43 (Liu et al., MRS Proceedings) and 6.02 (Physical Review B 82, 075208, 2010). So these values are this method's, and aren't known to be a real contact's.", "properties": {}}, "notes": ["this face is nonpolar, but the ordered crystal's two sides differ, so the barrier is one side's, and is rough, as the potential's slope in the semiconductor's middle is followed in a straight line to the face", "every interface is clean and at 0 K; the search lets the outer 3 to 4 Å of each crystal mix, which for a reactive metal can take up most or all of the contact, as that may be only 11 Å thick", "the search is short and can miss the lowest arrangement, and the barriers have no image lowering or band bending", "the k-mesh is shifted to leave out the zone's centre, so states at a band's very edge aren't sampled; a negative barrier means that the Fermi level lies in the band, and its size is rough", "VASP supplied the band edges' small steps from the k-mesh to the true extrema, and the spin–orbit shift", "the two mixed elements' chemical potentials differ as the energies of formation of AlN and GaN do, or as nearly as the contact allows", "in choosing the cells, any more or less N than a stoichiometric face has was priced at whichever end of the semiconductor's range of chemical potentials favours it least", "AlGaN₂ is an ordered crystal, which stands for the alloy with equal parts"], "electron_barrier_eV": 2.08, "hole_barrier_eV": 2.1, "hse06_band_gap_eV": 4.18, "interface_energy_J_per_m2": 0.71, "interface_energy_with_no_reservoir_J_per_m2": 1.27, "values_are": "means over the cells", "cells_without_a_result": 0, "barrier_standard_error_eV": 0.25, "barrier_standard_error_is": "from these cells' scatter", "chemical_potentials_against_the_elements_eV": {"Al": -2.6, "Ga": -0.65, "N": -0.65, "Zr": -0.89, "Ni": -0.3}, "cells": [{"contact_face": "(10-11)", "contact_strains_percent": [0.7, -3.2], "area_angstrom2": 64.1, "formula": "Al36Ga39N76Ni52Zr20", "electron_barrier_eV": 1.83, "hole_barrier_eV": 2.35, "interface_energy_J_per_m2": 0.67, "rough_electron_barrier_at_the_opposite_face_eV": 1.83, "k_mesh": [6, 2, 1], "largest_force_eV_per_angstrom": 0.082, "relaxation_settled": true, "thickest_mixed_layer_angstrom": 0.0, "contact_atoms": 72, "contact_atoms_over_3.6_angstrom_from_the_semiconductors": 51, "structure_from_the_learned_potential": {"lattice_angstrom": [[0.0, 5.098, 0.0], [-12.582, 0.0, 0.0], [0.845, -0.105, 40.822]], "species": ["Zr", "Zr", "Ni", "Ni", "Ni", "Ni", "Ni", "Ni", "Ni", "Ni", "Ni", "Ni", "Ni", "Ni", "Ni", "Ni", "Zr", "Zr", "Zr", "Zr", "Ga", "Ga", "Ga", "Ga", "N", "N", "N", "N", "N", "N", "N", "Al", "N", "Al", "Al", "Al", "Ga", "Ga", "Ga", "Ga", "N", "N", "N", "N", "N", "N", "N", "N", "Al", "Al", "Al", "Al", "N", "N", "N", "N", "Ga", "Ga", "Ga", "Ga", "Al", "N", "Al", "N", "Al", "N", "Al", "N", "Ga", "N", "Ga", "N", "Ga", "N", "Ga", "N", "Al", "N", "Al", "N", "Al", "N", "Al", "N", "Ga", "N", "Ga", "N", "Ga", "N", "Ga", "N", "Al", "N", "Al", "N", "Al", "N", "Al", "N", "Ga", "N", "Ga", "N", "Ga", "N", "Ga", "N", "Al", "N", "Al", "N", "Al", "N", "Al", "N", "Ga", "N", "Ga", "N", "Ga", "N", "Ga", "N", "Al", "N", "Al", "N", "Al", "N", "Al", "N", "Ga", "N", "Ga", "N", "Ga", "N", "Ga", "N", "Al", "Al", "Al", "Al", "N", "N", "N", "N", "N", "N", "N", "Ga", "N", "Ga", "Ga", "Ga", "Al", "Al", "Al", "Al", "N", "N", "N", "N", "N", "N", "N", "N", "Ga", "Ga", "Ga", "Zr", "Ni", "Zr", "Zr", "Zr", "Ni", "Ni", "Ni", "Ni", "Ni", "Ni", "Ni", "Ni", "Ni", "Ni", "Ni", "Ni", "Zr", "Ni", "Zr", "Ni", "Ni", "Zr", "Zr", "Ni", "Ni", "Ni", "Ni", "Ni", "Ni", "Ni", "Ni", "Zr", "Zr", "Ni", "Ni", "Ni", "Ni", "Zr", "Zr", "Ni", "Ni", "Ni", "Ni", "Ni", "Ni", "Ni", "Ni", "Zr", "Zr", "Ni", "Ni"], "cartesian_positions_angstrom": [[-1.48, 2.946, -17.798], [-7.792, 0.4, -17.725], [-7.906, 2.945, -17.715], [-1.583, 0.4, -17.707], [-9.839, 4.18, -16.708], [-3.473, 4.287, -16.659], [-9.852, 1.709, -16.681], [-3.48, 1.599, -16.639], [-12.44, 4.181, -16.198], [-12.434, 1.729, -16.189], [-6.231, 4.148, -16.148], [-6.212, 1.714, -16.135], [-8.146, 2.93, -15.215], [-1.901, 2.985, -15.149], [-4.47, 2.965, -14.976], [-10.804, 2.988, -14.938], [-1.591, 0.4, -14.536], [-7.879, 0.333, -14.389], [-11.005, 0.389, -14.37], [-4.694, 0.356, -14.339], [-0.058, 2.702, -13.386], [-6.29, 2.69, -13.389], [-9.385, 2.636, -13.161], [-3.102, 2.619, -13.131], [-0.061, 0.644, -13.113], [-6.321, 0.637, -13.068], [-3.091, 0.618, -13.035], [-9.417, 0.626, -13.016], [-0.013, 3.221, -11.462], [-6.298, 3.214, -11.456], [-9.426, 3.22, -11.348], [-0.016, 5.116, -11.34], [-3.139, 3.222, -11.33], [-6.296, 5.105, -11.304], [-3.131, 5.111, -11.278], [-9.434, 5.108, -11.265], [-11.035, 2.543, -10.485], [-4.741, 2.54, -10.47], [-7.84, 2.538, -10.459], [-1.546, 2.542, -10.454], [-11.027, 0.583, -10.425], [-4.724, 0.581, -10.417], [-1.56, 0.587, -10.405], [-7.855, 0.582, -10.4], [-11.018, 3.208, -8.663], [-4.728, 3.207, -8.652], [-7.856, 3.207, -8.646], [-1.564, 3.21, -8.642], [-11.018, 5.104, -8.609], [-4.72, 5.103, -8.603], [-1.566, 5.104, -8.598], [-7.86, 5.102, -8.593], [-9.441, 0.578, -7.716], [-3.146, 0.58, -7.713], [-12.58, 0.582, -7.704], [-6.289, 0.58, -7.704], [-9.441, 2.545, -7.734], [-3.147, 2.546, -7.73], [-12.578, 2.545, -7.717], [-6.29, 2.544, -7.715], [-6.29, 0.008, -5.89], [-6.291, 3.212, -5.907], [-3.145, 0.008, -5.895], [-3.146, 3.21, -5.915], [-12.58, 0.008, -5.891], [-12.581, 3.212, -5.908], [-9.437, 0.008, -5.896], [-9.437, 3.209, -5.918], [-7.864, 2.55, -4.994], [-7.864, 0.584, -4.994], [-4.718, 2.55, -4.994], [-4.718, 0.584, -4.994], [-1.573, 2.55, -4.994], [-1.573, 0.584, -4.994], [-11.009, 2.55, -4.994], [-11.009, 0.584, -4.994], [-4.718, 0.012, -3.178], [-4.718, 3.217, -3.178], [-1.573, 0.012, -3.178], [-1.573, 3.217, -3.178], [-11.009, 0.012, -3.178], [-11.009, 3.217, -3.178], [-7.864, 0.012, -3.178], [-7.864, 3.217, -3.178], [-6.291, 2.55, -2.27], [-6.291, 0.584, -2.27], [-3.145, 2.55, -2.27], [-3.145, 0.584, -2.27], [-12.582, 2.55, -2.27], [-12.582, 0.584, -2.27], [-9.436, 2.55, -2.27], [-9.436, 0.584, -2.27], [-3.145, 0.012, -0.454], [-3.145, 3.217, -0.454], [-12.582, 0.012, -0.454], [-12.582, 3.217, -0.454], [-9.436, 0.012, -0.454], [-9.436, 3.217, -0.454], [-6.291, 0.012, -0.454], [-6.291, 3.217, -0.454], [-4.718, 2.55, 0.454], [-4.718, 0.584, 0.454], [-1.573, 2.55, 0.454], [-1.573, 0.584, 0.454], [-11.009, 2.55, 0.454], [-11.009, 0.584, 0.454], [-7.864, 2.55, 0.454], [-7.864, 0.584, 0.454], [-1.573, 0.012, 2.27], [-1.573, 3.217, 2.27], [-11.009, 0.012, 2.27], [-11.009, 3.217, 2.27], [-7.864, 0.012, 2.27], [-7.864, 3.217, 2.27], [-4.718, 0.012, 2.27], [-4.718, 3.217, 2.27], [-3.145, 2.55, 3.178], [-3.145, 0.584, 3.178], [-12.582, 2.55, 3.178], [-12.582, 0.584, 3.178], [-9.436, 2.55, 3.178], [-9.436, 0.584, 3.178], [-6.291, 2.55, 3.178], [-6.291, 0.584, 3.178], [-12.582, 0.012, 4.994], [-12.582, 3.217, 4.994], [-9.436, 0.012, 4.994], [-9.436, 3.217, 4.994], [-6.291, 0.012, 4.994], [-6.291, 3.217, 4.994], [-3.145, 0.012, 4.994], [-3.145, 3.217, 4.994], [-1.571, 2.552, 5.896], [-1.572, 0.589, 5.891], [-11.006, 2.554, 5.902], [-11.006, 0.589, 5.899], [-7.862, 2.557, 5.908], [-7.864, 0.59, 5.905], [-4.723, 2.555, 5.903], [-4.724, 0.59, 5.898], [-1.568, 5.11, 7.687], [-4.732, 5.114, 7.697], [-11.0, 5.112, 7.699], [-7.864, 5.118, 7.706], [-1.568, 3.216, 7.724], [-10.993, 3.217, 7.735], [-4.741, 3.22, 7.737], [-7.857, 3.224, 7.745], [-3.152, 0.592, 8.567], [-12.574, 0.586, 8.586], [-9.429, 0.596, 8.618], [-3.153, 2.55, 8.608], [-6.302, 0.597, 8.628], [-12.573, 2.546, 8.623], [-9.424, 2.558, 8.65], [-6.3, 2.563, 8.676], [-3.149, 5.11, 10.34], [-12.564, 5.111, 10.376], [-6.31, 5.138, 10.419], [-9.434, 5.14, 10.413], [-3.155, 3.228, 10.428], [-12.567, 3.222, 10.455], [-9.407, 3.234, 10.498], [-6.307, 3.235, 10.55], [-1.577, 0.607, 11.188], [-4.706, 0.612, 11.243], [-11.017, 0.602, 11.271], [-7.874, 0.635, 11.342], [-1.574, 2.613, 11.389], [-11.04, 2.607, 11.468], [-4.66, 2.626, 11.492], [-7.893, 2.71, 11.866], [-7.962, 0.215, 13.223], [-1.663, 0.301, 13.264], [-4.867, 0.27, 13.304], [-10.634, 0.341, 13.363], [-1.881, 2.875, 13.716], [-10.414, 2.9, 13.755], [-4.579, 2.844, 13.911], [-6.559, 1.594, 14.704], [-6.582, 4.019, 14.708], [-0.016, 1.638, 14.594], [0.004, 4.078, 14.593], [-8.962, 1.554, 15.154], [-8.966, 4.172, 15.181], [-2.994, 1.562, 15.29], [-3.006, 4.121, 15.309], [-10.951, 0.3, 16.237], [-11.075, 2.844, 16.296], [-4.83, 2.839, 16.383], [-4.987, 0.29, 16.428], [-1.27, 2.847, 16.56], [-7.565, 0.302, 16.7], [-1.098, 0.298, 16.703], [-7.424, 2.845, 16.91], [-3.191, 1.634, 17.814], [-9.484, 4.204, 17.805], [-3.191, 4.05, 17.818], [-9.481, 1.492, 17.808], [-11.964, 1.485, 18.368], [-5.671, 4.028, 18.515], [-11.966, 4.202, 18.369], [-5.671, 1.656, 18.513], [-1.45, 2.841, 19.354], [-7.758, 0.294, 19.433], [-1.384, 0.293, 19.434], [-7.66, 2.843, 19.556], [-4.082, 2.841, 19.924], [-10.422, 0.294, 19.856], [-4.02, 0.293, 20.031], [-10.329, 2.844, 19.961], [-6.104, 1.648, 21.012], [-12.408, 4.203, 20.918], [-6.101, 4.037, 21.013], [-12.407, 1.484, 20.917], [-2.287, 1.487, 21.564], [-8.596, 4.041, 21.573], [-2.286, 4.197, 21.565], [-8.598, 1.644, 21.575], [-4.319, 2.837, 22.595], [-10.672, 0.295, 22.56], [-4.233, 0.288, 22.789], [-10.542, 2.843, 22.644]]}, "structure_relaxed_in_r2scan": {"lattice_angstrom": [[0.0, 5.098, 0.0], [-12.582, 0.0, 0.0], [0.824, -0.109, 40.787]], "species": ["Zr", "Zr", "Ni", "Ni", "Ni", "Ni", "Ni", "Ni", "Ni", "Ni", "Ni", "Ni", "Ni", "Ni", "Ni", "Ni", "Zr", "Zr", "Zr", "Zr", "Ga", "Ga", "Ga", "Ga", "N", "N", "N", "N", "N", "N", "N", "Al", "N", "Al", "Al", "Al", "Ga", "Ga", "Ga", "Ga", "N", "N", "N", "N", "N", "N", "N", "N", "Al", "Al", "Al", "Al", "N", "N", "N", "N", "Ga", "Ga", "Ga", "Ga", "Al", "N", "Al", "N", "Al", "N", "Al", "N", "Ga", "N", "Ga", "N", "Ga", "N", "Ga", "N", "Al", "N", "Al", "N", "Al", "N", "Al", "N", "Ga", "N", "Ga", "N", "Ga", "N", "Ga", "N", "Al", "N", "Al", "N", "Al", "N", "Al", "N", "Ga", "N", "Ga", "N", "Ga", "N", "Ga", "N", "Al", "N", "Al", "N", "Al", "N", "Al", "N", "Ga", "N", "Ga", "N", "Ga", "N", "Ga", "N", "Al", "N", "Al", "N", "Al", "N", "Al", "N", "Ga", "N", "Ga", "N", "Ga", "N", "Ga", "N", "Al", "Al", "Al", "Al", "N", "N", "N", "N", "N", "N", "N", "Ga", "N", "Ga", "Ga", "Ga", "Al", "Al", "Al", "Al", "N", "N", "N", "N", "N", "N", "N", "N", "Ga", "Ga", "Ga", "Zr", "Ni", "Zr", "Zr", "Zr", "Ni", "Ni", "Ni", "Ni", "Ni", "Ni", "Ni", "Ni", "Ni", "Ni", "Ni", "Ni", "Zr", "Ni", "Zr", "Ni", "Ni", "Zr", "Zr", "Ni", "Ni", "Ni", "Ni", "Ni", "Ni", "Ni", "Ni", "Zr", "Zr", "Ni", "Ni", "Ni", "Ni", "Zr", "Zr", "Ni", "Ni", "Ni", "Ni", "Ni", "Ni", "Ni", "Ni", "Zr", "Zr", "Ni", "Ni"], "cartesian_positions_angstrom": [[-1.494, 2.961, -17.773], [-7.793, 0.417, -17.698], [-7.886, 2.961, -17.721], [-1.579, 0.415, -17.714], [-9.83, 4.183, -16.704], [-3.471, 4.317, -16.656], [-9.835, 1.729, -16.672], [-3.477, 1.604, -16.634], [-12.425, 4.204, -16.183], [-12.417, 1.751, -16.169], [-6.221, 4.178, -16.137], [-6.209, 1.737, -16.119], [-8.172, 2.949, -15.219], [-1.884, 3.006, -15.128], [-4.47, 2.984, -14.949], [-10.8, 3.004, -14.911], [-1.583, 0.411, -14.571], [-7.882, 0.343, -14.388], [-11.005, 0.398, -14.351], [-4.693, 0.364, -14.331], [-0.07, 2.715, -13.387], [-6.288, 2.71, -13.383], [-9.379, 2.66, -13.162], [-3.078, 2.635, -13.142], [-0.068, 0.627, -13.113], [-6.33, 0.63, -13.064], [-3.093, 0.623, -13.044], [-9.406, 0.632, -13.01], [-0.012, 3.22, -11.447], [-6.3, 3.216, -11.44], [-9.423, 3.225, -11.336], [-0.019, 5.114, -11.344], [-3.138, 3.224, -11.328], [-6.299, 5.105, -11.302], [-3.133, 5.111, -11.289], [-9.433, 5.11, -11.262], [-11.036, 2.546, -10.491], [-4.738, 2.543, -10.478], [-7.84, 2.543, -10.457], [-1.548, 2.546, -10.459], [-11.029, 0.588, -10.421], [-4.723, 0.585, -10.415], [-1.564, 0.591, -10.403], [-7.856, 0.588, -10.391], [-11.017, 3.209, -8.657], [-4.726, 3.208, -8.65], [-7.856, 3.21, -8.636], [-1.565, 3.211, -8.637], [-11.019, 5.106, -8.614], [-4.72, 5.105, -8.609], [-1.568, 5.106, -8.604], [-7.86, 5.104, -8.593], [-9.442, 0.582, -7.712], [-3.146, 0.583, -7.711], [-12.581, 0.585, -7.702], [-6.288, 0.584, -7.701], [-9.441, 2.546, -7.735], [-3.147, 2.546, -7.733], [-12.579, 2.546, -7.72], [-6.288, 2.545, -7.717], [-6.29, 0.008, -5.892], [-6.29, 3.212, -5.903], [-3.146, 0.009, -5.898], [-3.146, 3.21, -5.912], [-12.581, 0.009, -5.894], [-12.581, 3.212, -5.904], [-9.438, 0.009, -5.898], [-9.437, 3.21, -5.913], [-7.864, 2.55, -4.994], [-7.864, 0.584, -4.994], [-4.718, 2.55, -4.994], [-4.718, 0.584, -4.994], [-1.573, 2.55, -4.994], [-1.573, 0.584, -4.994], [-11.009, 2.55, -4.994], [-11.009, 0.584, -4.994], [-4.718, 0.012, -3.178], [-4.718, 3.217, -3.178], [-1.573, 0.012, -3.178], [-1.573, 3.217, -3.178], [-11.009, 0.012, -3.178], [-11.009, 3.217, -3.178], [-7.864, 0.012, -3.178], [-7.864, 3.217, -3.178], [-6.291, 2.55, -2.27], [-6.291, 0.584, -2.27], [-3.145, 2.55, -2.27], [-3.145, 0.584, -2.27], [-12.582, 2.55, -2.27], [-12.582, 0.584, -2.27], [-9.436, 2.55, -2.27], [-9.436, 0.584, -2.27], [-3.145, 0.012, -0.454], [-3.145, 3.217, -0.454], [-12.582, 0.012, -0.454], [-12.582, 3.217, -0.454], [-9.436, 0.012, -0.454], [-9.436, 3.217, -0.454], [-6.291, 0.012, -0.454], [-6.291, 3.217, -0.454], [-4.718, 2.55, 0.454], [-4.718, 0.584, 0.454], [-1.573, 2.55, 0.454], [-1.573, 0.584, 0.454], [-11.009, 2.55, 0.454], [-11.009, 0.584, 0.454], [-7.864, 2.55, 0.454], [-7.864, 0.584, 0.454], [-1.573, 0.012, 2.27], [-1.573, 3.217, 2.27], [-11.009, 0.012, 2.27], [-11.009, 3.217, 2.27], [-7.864, 0.012, 2.27], [-7.864, 3.217, 2.27], [-4.718, 0.012, 2.27], [-4.718, 3.217, 2.27], [-3.145, 2.55, 3.178], [-3.145, 0.584, 3.178], [-12.582, 2.55, 3.178], [-12.582, 0.584, 3.178], [-9.436, 2.55, 3.178], [-9.436, 0.584, 3.178], [-6.291, 2.55, 3.178], [-6.291, 0.584, 3.178], [-12.582, 0.012, 4.994], [-12.582, 3.217, 4.994], [-9.436, 0.012, 4.994], [-9.436, 3.217, 4.994], [-6.291, 0.012, 4.994], [-6.291, 3.217, 4.994], [-3.145, 0.012, 4.994], [-3.145, 3.217, 4.994], [-1.572, 2.55, 5.904], [-1.572, 0.588, 5.891], [-11.007, 2.551, 5.906], [-11.007, 0.588, 5.895], [-7.862, 2.554, 5.91], [-7.862, 0.59, 5.899], [-4.722, 2.552, 5.908], [-4.722, 0.588, 5.896], [-1.569, 5.106, 7.698], [-4.728, 5.109, 7.703], [-11.005, 5.108, 7.702], [-7.861, 5.112, 7.706], [-1.57, 3.211, 7.727], [-10.996, 3.213, 7.732], [-4.736, 3.214, 7.736], [-7.857, 3.218, 7.741], [-3.151, 0.588, 8.574], [-12.575, 0.585, 8.59], [-9.429, 0.593, 8.6], [-3.152, 2.545, 8.628], [-6.298, 0.594, 8.618], [-12.574, 2.543, 8.637], [-9.426, 2.55, 8.651], [-6.297, 2.556, 8.679], [-3.15, 5.107, 10.364], [-12.565, 5.111, 10.398], [-6.303, 5.134, 10.421], [-9.429, 5.131, 10.399], [-3.156, 3.223, 10.438], [-12.566, 3.221, 10.456], [-9.407, 3.227, 10.484], [-6.306, 3.23, 10.529], [-1.578, 0.607, 11.21], [-4.711, 0.608, 11.254], [-10.998, 0.603, 11.258], [-7.873, 0.649, 11.298], [-1.571, 2.62, 11.414], [-11.039, 2.608, 11.472], [-4.671, 2.63, 11.508], [-7.886, 2.699, 11.836], [-7.942, 0.215, 13.18], [-1.652, 0.323, 13.287], [-4.856, 0.283, 13.314], [-10.601, 0.341, 13.336], [-1.78, 2.891, 13.742], [-10.435, 2.911, 13.744], [-4.599, 2.858, 13.905], [-6.572, 1.613, 14.666], [-6.594, 4.033, 14.676], [0.053, 1.644, 14.566], [0.064, 4.107, 14.569], [-8.986, 1.568, 15.128], [-8.981, 4.187, 15.155], [-3.009, 1.603, 15.251], [-3.02, 4.124, 15.268], [-10.95, 0.316, 16.233], [-11.065, 2.861, 16.312], [-4.84, 2.856, 16.371], [-4.993, 0.305, 16.401], [-1.249, 2.864, 16.529], [-7.565, 0.313, 16.681], [-1.095, 0.313, 16.669], [-7.438, 2.857, 16.877], [-3.188, 1.646, 17.773], [-9.474, 4.214, 17.809], [-3.189, 4.064, 17.779], [-9.472, 1.504, 17.81], [-11.963, 1.499, 18.356], [-5.687, 4.044, 18.482], [-11.965, 4.215, 18.355], [-5.688, 1.662, 18.479], [-1.461, 2.854, 19.325], [-7.766, 0.306, 19.423], [-1.38, 0.305, 19.393], [-7.671, 2.855, 19.522], [-4.092, 2.852, 19.888], [-10.428, 0.306, 19.848], [-4.015, 0.304, 19.983], [-10.338, 2.855, 19.952], [-6.104, 1.652, 20.986], [-12.419, 4.212, 20.902], [-6.102, 4.056, 20.986], [-12.42, 1.496, 20.901], [-2.301, 1.501, 21.525], [-8.601, 4.056, 21.55], [-2.299, 4.199, 21.519], [-8.604, 1.653, 21.554], [-4.326, 2.848, 22.559], [-10.694, 0.309, 22.539], [-4.272, 0.3, 22.755], [-10.578, 2.855, 22.607]]}}, {"contact_face": "(10-10)", "contact_strains_percent": [-1.7, -3.2], "area_angstrom2": 64.1, "formula": "Al32Ga36N70Ni41Zr19", "electron_barrier_eV": 2.33, "hole_barrier_eV": 1.86, "interface_energy_J_per_m2": 0.75, "rough_electron_barrier_at_the_opposite_face_eV": 1.2, "k_mesh": [6, 2, 1], "largest_force_eV_per_angstrom": 0.08, "relaxation_settled": true, "thickest_mixed_layer_angstrom": 0.6, "contact_atoms": 60, "contact_atoms_over_3.6_angstrom_from_the_semiconductors": 38, "structure_from_the_learned_potential": {"lattice_angstrom": [[0.0, 5.098, 0.0], [-12.582, 0.0, 0.0], [-1.096, -2.443, 36.59]], "species": ["Ni", "Ni", "Ni", "Ni", "Ni", "Ni", "Ni", "Ni", "Ni", "Zr", "Zr", "Zr", "Ni", "Ni", "Ni", "Zr", "Zr", "Zr", "Zr", "N", "Ga", "Ga", "N", "N", "Ga", "Ga", "N", "N", "N", "N", "Al", "Al", "N", "N", "Al", "Al", "Ga", "N", "N", "N", "Ga", "N", "Ga", "Ga", "Al", "N", "Al", "N", "Al", "N", "Al", "N", "Ga", "N", "Ga", "N", "Ga", "N", "Ga", "N", "Al", "N", "Al", "N", "Al", "N", "Al", "N", "Ga", "N", "Ga", "N", "Ga", "N", "Ga", "N", "Al", "N", "Al", "N", "Al", "N", "Al", "N", "Ga", "N", "Ga", "N", "Ga", "N", "Ga", "N", "Al", "N", "Al", "N", "Al", "N", "Al", "N", "Ga", "N", "Ga", "N", "Ga", "N", "Ga", "N", "Al", "N", "Al", "N", "Al", "N", "Al", "N", "Ga", "N", "Ga", "N", "Ga", "N", "Ga", "N", "Al", "Al", "N", "N", "Al", "Al", "N", "N", "N", "Ga", "N", "N", "N", "Ga", "Ga", "Ga", "Al", "N", "Al", "Al", "Al", "N", "N", "N", "N", "N", "N", "N", "Ga", "Ga", "Ga", "Ga", "Zr", "Zr", "Zr", "N", "Ni", "Ni", "Zr", "Zr", "Zr", "Ni", "Ni", "Ni", "Ni", "Ni", "Ni", "Ni", "Ni", "Ni", "Ni", "Ni", "Ni", "Ni", "Ni", "Ni", "Ni", "Ni", "Ni", "Zr", "Zr", "Zr", "Zr", "Zr", "Zr", "Ni", "Ni", "Ni", "Ni", "Ni", "Ni", "Ni", "Ni", "Ni"], "cartesian_positions_angstrom": [[-12.55, 4.268, -14.681], [-12.551, 1.526, -14.673], [-4.147, 4.229, -14.527], [-8.347, 4.236, -14.508], [-4.132, 1.509, -14.513], [-8.365, 1.497, -14.489], [-10.542, 0.336, -14.042], [-1.986, 0.338, -14.054], [-6.232, 0.283, -13.929], [-1.978, 2.886, -13.866], [-10.531, 2.883, -13.843], [-6.248, 2.788, -13.64], [-3.851, 2.994, -12.39], [-8.642, 2.978, -12.383], [-12.556, 3.104, -12.36], [-12.581, 0.48, -11.908], [-3.206, 0.368, -11.787], [-9.383, 0.339, -11.761], [-6.299, 5.087, -11.443], [-6.302, 2.971, -11.417], [-1.654, 2.708, -10.678], [-10.927, 2.698, -10.66], [-1.599, 0.652, -10.49], [-10.988, 0.652, -10.475], [-4.671, 2.537, -10.335], [-7.916, 2.531, -10.307], [-4.706, 0.574, -10.28], [-7.884, 0.572, -10.263], [-1.591, 3.229, -8.776], [-10.99, 3.228, -8.765], [-1.572, 5.132, -8.687], [-11.01, 5.13, -8.676], [-4.723, 3.197, -8.565], [-7.859, 3.198, -8.547], [-4.703, 5.083, -8.511], [-7.877, 5.081, -8.498], [-12.585, 2.561, -7.824], [-0.002, 0.591, -7.77], [-3.111, 0.582, -7.704], [-9.471, 0.581, -7.696], [-3.096, 2.541, -7.725], [-6.288, 0.564, -7.656], [-9.487, 2.539, -7.714], [-6.286, 2.512, -7.652], [-6.289, 0.0, -5.849], [-6.29, 3.214, -5.881], [-3.132, 0.009, -5.883], [-3.138, 3.212, -5.921], [-12.582, 0.015, -5.925], [-12.582, 3.207, -5.976], [-9.448, 0.008, -5.878], [-9.444, 3.213, -5.915], [-7.864, 2.55, -4.994], [-7.864, 0.584, -4.994], [-4.718, 2.55, -4.994], [-4.718, 0.584, -4.994], [-1.573, 2.55, -4.994], [-1.573, 0.584, -4.994], [-11.009, 2.55, -4.994], [-11.009, 0.584, -4.994], [-4.718, 0.012, -3.178], [-4.718, 3.217, -3.178], [-1.573, 0.012, -3.178], [-1.573, 3.217, -3.178], [-11.009, 0.012, -3.178], [-11.009, 3.217, -3.178], [-7.864, 0.012, -3.178], [-7.864, 3.217, -3.178], [-6.291, 2.55, -2.27], [-6.291, 0.584, -2.27], [-3.145, 2.55, -2.27], [-3.145, 0.584, -2.27], [-12.582, 2.55, -2.27], [-12.582, 0.584, -2.27], [-9.436, 2.55, -2.27], [-9.436, 0.584, -2.27], [-3.145, 0.012, -0.454], [-3.145, 3.217, -0.454], [-12.582, 0.012, -0.454], [-12.582, 3.217, -0.454], [-9.436, 0.012, -0.454], [-9.436, 3.217, -0.454], [-6.291, 0.012, -0.454], [-6.291, 3.217, -0.454], [-4.718, 2.55, 0.454], [-4.718, 0.584, 0.454], [-1.573, 2.55, 0.454], [-1.573, 0.584, 0.454], [-11.009, 2.55, 0.454], [-11.009, 0.584, 0.454], [-7.864, 2.55, 0.454], [-7.864, 0.584, 0.454], [-1.573, 0.012, 2.27], [-1.573, 3.217, 2.27], [-11.009, 0.012, 2.27], [-11.009, 3.217, 2.27], [-7.864, 0.012, 2.27], [-7.864, 3.217, 2.27], [-4.718, 0.012, 2.27], [-4.718, 3.217, 2.27], [-3.145, 2.55, 3.178], [-3.145, 0.584, 3.178], [-12.582, 2.55, 3.178], [-12.582, 0.584, 3.178], [-9.436, 2.55, 3.178], [-9.436, 0.584, 3.178], [-6.291, 2.55, 3.178], [-6.291, 0.584, 3.178], [-12.582, 0.012, 4.994], [-12.582, 3.217, 4.994], [-9.436, 0.012, 4.994], [-9.436, 3.217, 4.994], [-6.291, 0.012, 4.994], [-6.291, 3.217, 4.994], [-3.145, 0.012, 4.994], [-3.145, 3.217, 4.994], [-1.566, 2.551, 5.885], [-1.569, 0.592, 5.875], [-11.008, 2.558, 5.922], [-11.01, 0.588, 5.919], [-7.864, 2.558, 5.924], [-7.864, 0.586, 5.922], [-4.723, 2.549, 5.88], [-4.722, 0.592, 5.872], [-4.73, 5.108, 7.66], [-1.56, 5.11, 7.663], [-4.731, 3.22, 7.689], [-1.551, 3.222, 7.7], [-11.01, 5.118, 7.738], [-7.862, 5.117, 7.745], [-11.012, 3.218, 7.768], [-7.865, 3.215, 7.77], [-3.145, 0.602, 8.504], [-3.144, 2.552, 8.55], [-0.03, 0.595, 8.62], [-6.258, 0.59, 8.621], [-9.442, 0.591, 8.658], [-6.267, 2.554, 8.653], [-0.014, 2.56, 8.665], [-9.441, 2.557, 8.692], [-3.149, 5.103, 10.248], [-3.145, 3.24, 10.328], [-0.1, 5.136, 10.418], [-6.188, 5.121, 10.427], [-9.444, 5.132, 10.479], [-6.21, 3.225, 10.493], [-0.057, 3.242, 10.525], [-9.444, 3.231, 10.548], [-7.796, 0.599, 11.245], [-11.1, 0.632, 11.276], [-1.685, 0.599, 11.322], [-4.593, 0.595, 11.341], [-7.802, 2.615, 11.456], [-4.614, 2.596, 11.437], [-1.676, 2.621, 11.448], [-11.051, 2.645, 11.5], [-3.092, 0.441, 13.036], [-7.56, 0.294, 13.326], [-11.438, 0.402, 13.348], [-9.543, 4.856, 13.602], [-3.046, 2.977, 13.531], [-7.379, 2.845, 13.779], [-9.632, 3.049, 14.782], [-0.881, 2.974, 14.835], [-5.204, 2.966, 14.886], [-1.016, 0.419, 15.125], [-5.284, 0.414, 15.16], [-9.463, 0.495, 15.332], [-3.113, 4.322, 15.691], [-3.11, 1.618, 15.697], [-7.365, 1.633, 15.873], [-7.357, 4.268, 15.878], [-11.552, 1.617, 15.892], [-11.556, 4.354, 15.932], [-1.075, 4.309, 17.224], [-5.246, 4.314, 17.236], [-9.429, 4.306, 17.327], [-1.068, 1.648, 17.214], [-5.25, 1.625, 17.233], [-9.43, 1.68, 17.338], [-3.165, 0.428, 17.875], [-7.344, 0.42, 17.995], [-11.526, 0.442, 18.043], [-3.177, 2.976, 18.062], [-7.311, 2.969, 18.207], [-11.536, 2.987, 18.153], [-1.083, 0.442, 19.593], [-5.256, 0.423, 19.675], [-9.406, 0.425, 19.731], [-1.071, 2.992, 19.755], [-5.25, 2.974, 19.891], [-9.425, 2.974, 19.895], [-3.163, 4.188, 20.451], [-7.331, 4.169, 20.582], [-11.54, 4.2, 20.478], [-3.165, 1.781, 20.456], [-7.331, 1.746, 20.588], [-11.539, 1.77, 20.481]]}, "structure_relaxed_in_r2scan": {"lattice_angstrom": [[0.0, 5.098, 0.0], [-12.582, 0.0, 0.0], [-1.103, -2.46, 36.541]], "species": ["Ni", "Ni", "Ni", "Ni", "Ni", "Ni", "Ni", "Ni", "Ni", "Zr", "Zr", "Zr", "Ni", "Ni", "Ni", "Zr", "Zr", "Zr", "Zr", "N", "Ga", "Ga", "N", "N", "Ga", "Ga", "N", "N", "N", "N", "Al", "Al", "N", "N", "Al", "Al", "Ga", "N", "N", "N", "Ga", "N", "Ga", "Ga", "Al", "N", "Al", "N", "Al", "N", "Al", "N", "Ga", "N", "Ga", "N", "Ga", "N", "Ga", "N", "Al", "N", "Al", "N", "Al", "N", "Al", "N", "Ga", "N", "Ga", "N", "Ga", "N", "Ga", "N", "Al", "N", "Al", "N", "Al", "N", "Al", "N", "Ga", "N", "Ga", "N", "Ga", "N", "Ga", "N", "Al", "N", "Al", "N", "Al", "N", "Al", "N", "Ga", "N", "Ga", "N", "Ga", "N", "Ga", "N", "Al", "N", "Al", "N", "Al", "N", "Al", "N", "Ga", "N", "Ga", "N", "Ga", "N", "Ga", "N", "Al", "Al", "N", "N", "Al", "Al", "N", "N", "N", "Ga", "N", "N", "N", "Ga", "Ga", "Ga", "Al", "N", "Al", "Al", "Al", "N", "N", "N", "N", "N", "N", "N", "Ga", "Ga", "Ga", "Ga", "Zr", "Zr", "Zr", "N", "Ni", "Ni", "Zr", "Zr", "Zr", "Ni", "Ni", "Ni", "Ni", "Ni", "Ni", "Ni", "Ni", "Ni", "Ni", "Ni", "Ni", "Ni", "Ni", "Ni", "Ni", "Ni", "Ni", "Zr", "Zr", "Zr", "Zr", "Zr", "Zr", "Ni", "Ni", "Ni", "Ni", "Ni", "Ni", "Ni", "Ni", "Ni"], "cartesian_positions_angstrom": [[-12.55, 4.288, -14.628], [-12.55, 1.539, -14.617], [-4.144, 4.254, -14.521], [-8.357, 4.26, -14.483], [-4.134, 1.504, -14.501], [-8.368, 1.496, -14.459], [-10.525, 0.358, -14.029], [-1.996, 0.357, -14.051], [-6.238, 0.282, -13.926], [-1.995, 2.9, -13.824], [-10.521, 2.9, -13.787], [-6.252, 2.79, -13.663], [-3.927, 3.025, -12.381], [-8.574, 3.016, -12.366], [-12.565, 3.097, -12.303], [-12.579, 0.46, -11.903], [-3.19, 0.367, -11.81], [-9.392, 0.349, -11.776], [-6.297, 5.083, -11.469], [-6.299, 2.977, -11.409], [-1.666, 2.712, -10.685], [-10.91, 2.708, -10.669], [-1.618, 0.659, -10.478], [-10.968, 0.661, -10.463], [-4.668, 2.517, -10.322], [-7.916, 2.516, -10.294], [-4.706, 0.56, -10.291], [-7.875, 0.564, -10.272], [-1.598, 3.233, -8.765], [-10.983, 3.233, -8.754], [-1.577, 5.133, -8.691], [-11.006, 5.132, -8.679], [-4.724, 3.194, -8.558], [-7.857, 3.196, -8.538], [-4.703, 5.078, -8.525], [-7.877, 5.079, -8.511], [-12.584, 2.565, -7.835], [-0.003, 0.597, -7.767], [-3.117, 0.585, -7.7], [-9.465, 0.586, -7.692], [-3.095, 2.543, -7.724], [-6.287, 0.564, -7.656], [-9.488, 2.542, -7.714], [-6.286, 2.51, -7.655], [-6.29, -0.001, -5.856], [-6.29, 3.211, -5.877], [-3.133, 0.01, -5.889], [-3.139, 3.212, -5.914], [-12.582, 0.016, -5.933], [-12.582, 3.207, -5.974], [-9.449, 0.009, -5.884], [-9.443, 3.213, -5.908], [-7.864, 2.55, -4.994], [-7.864, 0.584, -4.994], [-4.718, 2.55, -4.994], [-4.718, 0.584, -4.994], [-1.573, 2.55, -4.994], [-1.573, 0.584, -4.994], [-11.009, 2.55, -4.994], [-11.009, 0.584, -4.994], [-4.718, 0.012, -3.178], [-4.718, 3.217, -3.178], [-1.573, 0.012, -3.178], [-1.573, 3.217, -3.178], [-11.009, 0.012, -3.178], [-11.009, 3.217, -3.178], [-7.864, 0.012, -3.178], [-7.864, 3.217, -3.178], [-6.291, 2.55, -2.27], [-6.291, 0.584, -2.27], [-3.145, 2.55, -2.27], [-3.145, 0.584, -2.27], [-12.582, 2.55, -2.27], [-12.582, 0.584, -2.27], [-9.436, 2.55, -2.27], [-9.436, 0.584, -2.27], [-3.145, 0.012, -0.454], [-3.145, 3.217, -0.454], [-12.582, 0.012, -0.454], [-12.582, 3.217, -0.454], [-9.436, 0.012, -0.454], [-9.436, 3.217, -0.454], [-6.291, 0.012, -0.454], [-6.291, 3.217, -0.454], [-4.718, 2.55, 0.454], [-4.718, 0.584, 0.454], [-1.573, 2.55, 0.454], [-1.573, 0.584, 0.454], [-11.009, 2.55, 0.454], [-11.009, 0.584, 0.454], [-7.864, 2.55, 0.454], [-7.864, 0.584, 0.454], [-1.573, 0.012, 2.27], [-1.573, 3.217, 2.27], [-11.009, 0.012, 2.27], [-11.009, 3.217, 2.27], [-7.864, 0.012, 2.27], [-7.864, 3.217, 2.27], [-4.718, 0.012, 2.27], [-4.718, 3.217, 2.27], [-3.145, 2.55, 3.178], [-3.145, 0.584, 3.178], [-12.582, 2.55, 3.178], [-12.582, 0.584, 3.178], [-9.436, 2.55, 3.178], [-9.436, 0.584, 3.178], [-6.291, 2.55, 3.178], [-6.291, 0.584, 3.178], [-12.582, 0.012, 4.994], [-12.582, 3.217, 4.994], [-9.436, 0.012, 4.994], [-9.436, 3.217, 4.994], [-6.291, 0.012, 4.994], [-6.291, 3.217, 4.994], [-3.145, 0.012, 4.994], [-3.145, 3.217, 4.994], [-1.566, 2.55, 5.892], [-1.568, 0.594, 5.868], [-11.008, 2.557, 5.931], [-11.009, 0.588, 5.912], [-7.864, 2.557, 5.933], [-7.863, 0.587, 5.916], [-4.723, 2.549, 5.888], [-4.722, 0.593, 5.866], [-4.731, 5.11, 7.662], [-1.558, 5.112, 7.664], [-4.729, 3.222, 7.687], [-1.55, 3.224, 7.696], [-11.008, 5.121, 7.742], [-7.862, 5.119, 7.748], [-11.007, 3.22, 7.765], [-7.861, 3.217, 7.77], [-3.144, 0.607, 8.493], [-3.143, 2.555, 8.564], [-0.025, 0.6, 8.612], [-6.259, 0.594, 8.616], [-9.439, 0.595, 8.655], [-6.262, 2.557, 8.666], [-0.014, 2.564, 8.674], [-9.437, 2.56, 8.704], [-3.145, 5.106, 10.243], [-3.139, 3.246, 10.33], [-0.105, 5.143, 10.424], [-6.183, 5.128, 10.433], [-9.44, 5.138, 10.487], [-6.203, 3.231, 10.492], [-0.052, 3.247, 10.514], [-9.435, 3.236, 10.55], [-7.792, 0.614, 11.249], [-11.096, 0.643, 11.271], [-1.687, 0.617, 11.298], [-4.591, 0.61, 11.317], [-7.791, 2.625, 11.458], [-4.611, 2.615, 11.477], [-1.66, 2.628, 11.466], [-11.05, 2.659, 11.503], [-3.114, 0.466, 13.0], [-7.572, 0.287, 13.327], [-11.422, 0.414, 13.333], [-9.544, 4.837, 13.566], [-3.062, 3.005, 13.463], [-7.404, 2.852, 13.791], [-9.666, 3.049, 14.769], [-0.915, 2.967, 14.8], [-5.194, 2.966, 14.865], [-1.015, 0.418, 15.126], [-5.28, 0.416, 15.178], [-9.48, 0.494, 15.311], [-3.118, 4.332, 15.681], [-3.117, 1.609, 15.694], [-7.372, 1.616, 15.874], [-7.365, 4.29, 15.869], [-11.563, 1.612, 15.909], [-11.566, 4.36, 15.924], [-1.075, 4.296, 17.218], [-5.254, 4.299, 17.242], [-9.449, 4.302, 17.312], [-1.071, 1.644, 17.213], [-5.255, 1.63, 17.244], [-9.448, 1.666, 17.307], [-3.167, 0.422, 17.889], [-7.358, 0.414, 18.008], [-11.54, 0.434, 18.058], [-3.17, 2.972, 18.044], [-7.346, 2.965, 18.174], [-11.547, 2.981, 18.153], [-1.089, 0.438, 19.583], [-5.261, 0.418, 19.644], [-9.429, 0.419, 19.706], [-1.078, 2.987, 19.761], [-5.254, 2.967, 19.827], [-9.444, 2.968, 19.872], [-3.169, 4.19, 20.423], [-7.342, 4.162, 20.53], [-11.554, 4.203, 20.464], [-3.171, 1.773, 20.428], [-7.342, 1.74, 20.535], [-11.552, 1.763, 20.468]]}}], "notes_on_the_results": {"notes": ["the search could add or remove atoms at the chemical potentials given, as if from a reservoir, and the interface energy includes what that gained; had the two crystals been their only source, with pure elements left over or the alloy's proportions shifted, the same cells would give 1.27 J/m², or less if those elements reacted in turn"]}, "run_times": ["structure search with the learned potential PET-MAD, 3 runs (170 to 223 atoms): 605 to 1,155 s each on 16 vCPUs (AMD EPYC, Intel Xeon).", "r²SCAN relaxation in our DFT code, 2 runs (198 to 223 atoms): 582 to 773 s each on 16 vCPUs (AMD EPYC).", "r²SCAN single point in our DFT code (223 atoms): 3,275 s on 16 vCPUs (Intel Xeon).", "r²SCAN single point in our DFT code (198 atoms): 229 s on 16 vCPUs (AMD EPYC)."]}